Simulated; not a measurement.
{"formula": "Ca6PdO8", "space_group": "Fm-3m", "property": "refractive index and optical absorption", "method": {"name": "r²SCAN by independent particles, moved to HSE06's gap, without excitons, local fields, phonons or spin–orbit coupling", "program": "dft", "known_error": "In our tests on 54 crystals with direct gaps over 1.2 eV, it missed the refractive index measured below the gap by 3% on average, while Abbe numbers were about a quarter too high, and absorption near the edge was often only half the measured."}, "notes": ["If this gap lies between the filled and the empty d levels of Pd, excitations within that shell can absorb light far below it.", "The onsets share the error of HSE06's gap. We have no test on such crystals, and in our tests on nine compounds of Pd, Pt or Ir without moments, none an oxide, fluoride or chloride, HSE06 missed the measured gap by 0.3 eV on average, either way.", "The remaining notes are on the crystal's structure and ground state.", "In our tests on compounds of Rh, Ir, Pd, Pt or Au with oxygen or a halogen, the gap in r²SCAN was typically 30 to 50% narrower than HSE06's, which may itself be too wide."], "structure": {"cell": {"a": 9.435}, "sites": [["Ca", "24d", 0, 0.25, 0.25], ["Pd", "4a", 0, 0, 0], ["O", "8c", 0.25, 0.25, 0.25], ["O", "24e", 0.2195, 0, 0]], "relaxed_in": "r²SCAN", "starting_structure": "a guess, made by putting other elements into another crystal's structure, and relaxing or resizing it with learned potentials"}, "values": {"refractive_index_at_long_wavelengths": 1.96, "electronic_permittivity": 3.85, "refractive_index_at_589_nm": 2.03, "abbe_number": 20, "onset_of_direct_absorption_at_1_per_μm_eV": 3.78, "onset_above_band_gap_eV": 0.51, "onset_of_direct_absorption_at_10_per_μm_eV": 4.41, "direct_absorption_at_589_nm_per_μm": 0, "efficiency_of_an_ideal_solar_cell_0.5_μm_thick_by_direct_absorption_percent": 0.5}, "ground_state": {"method": "r²SCAN", "program": "dft", "energy_above_hull_meV_per_atom": 0, "magnetic_order": "none"}, "notes_on_the_results": {"notes": ["Every transition is moved up by 1.37 eV, which makes the least direct gap 3.27 eV, as in HSE06. That is also its band gap.", "The transition across r²SCAN's least direct gap, at X, is forbidden or nearly so: its Kane energy 2|p|²/m is under 0.01 eV. The first transition at that point whose mean Kane energy is 1 eV or more lies 1.60 eV higher.", "Direct absorption that is under 1 per μm, but can still matter in a thick piece, begins at the least direct gap of 3.27 eV.", "Up to 10 eV, the mean ε₂, smoothed, has peaks of 6.2 at 5.0 eV, 5.6 at 6.3 eV and 1.8 at 7.6 eV."]}, "run_times": {"this_property": ["HSE06 single point (15 atoms, 4×4×4 k-mesh): 15 s on 16 vCPUs (AMD EPYC).", "r²SCAN single point with independent-particle optics, 2 runs (15 atoms, 5×5×5 k-mesh): 9 s (1 k-point for the optics, 57 empty bands) and 43 s (81 empty bands) on 4 vCPUs (AMD EPYC).", "Together these used 7.5 vCPU-minutes."]}}